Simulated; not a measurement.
{"material": "amorphous Sn₀.₆Zr₀.₄O₂ on GaP", "family": "amorphous insulators on silicon, germanium and other cubic channels", "design": {"channel": "GaP", "host": "Sn", "guest": "Zr", "share": 0.4, "nitrogen": 0}, "what": "one periodic stack of amorphous Sn₀.₆Zr₀.₄O₂ and GaP(001), with two interfaces", "formula": "Ga48Sn24Zr16O92P40", "method": "A stack is periodic, with two abrupt interfaces on GaP(001), and has no native oxide, interlayer, hydrogen or fixed charge. Both of the channel's faces end in Ga. The insulator has just enough extra anions to take the electrons of the faces' cut bonds. The insulator was melted and quenched between the faces by the learned potential PET-MAD, with every mass set to 25 u, under restraints that keep the channel whole, its back bonds free of anions, the anions apart and the film unpolarised. Then r²SCAN relaxed it for up to about eight steps at one k-point, with the channel's inner planes held, and lined up the two sides by the potentials at their atoms. The insulator's edges are medians over 6 cells of the glass alone, which PET-MAD quenched and r²SCAN relaxed. They are from PBE0 with 1/ε∞ of exact exchange, in one snapshot of PET-MAD's zero-point and 300 K vibrations. The channel's edges are HSE06's at r²SCAN's lattice, with the valence edge raised as spin–orbit coupling raises r²SCAN's. The code is our DFT code, but for the channel's lattice and spin–orbit shift and the glass's ε∞, which are VASP's.", "check_against_measurements": {"summary": "This method failed its check, against internal photoemission from one group on 12 channels and photoemission from seven groups on silicon. Between channels, a change in the insulator's conduction edge over the channel's valence edge was 0.68 eV off (root mean square), where 0.5 was allowed and predicting no change gives 0.70. A change of insulator was 0.69 eV off for electrons, against 0.64, and 0.87 for holes, against 0.92. Without silica, both were about twice as far off as predicting no change. Against internal photoemission, the conduction edges of insulators other than silica lay 0.5 eV too low on silicon, on average, and 0.5 eV too high on germanium. Barriers for holes were 0.7 eV too high on average, and Al₂O₃'s and HfO₂'s on silicon 0.9 to 2.3 eV too high. Nine of the alloy channels weren't compared, SiGe among them. The channel's gap, which the barrier for electrons subtracts, is unchecked, as are the density, the permittivity and the bonds.", "properties": {}}, "caveats": ["The potential feels no long-range field, and it sets where the ions near the interface end up, and so the interface's dipole. Melting eight pairs again in r²SCAN moved their mean barriers by up to 0.7 eV, and the standard errors leave that out.", "A stack has a gap if r²SCAN gives it over 0.3 eV at its one k-point. The others are averaged in, and the mean is unsound if they are the majority.", "By our own rule, a cell is partly crystallised if its cations' strongest Bragg peak is over half a perfect crystal's. Glassy ones have 0.15 to 0.4 of it, and some lie between.", "The hybrid's gaps of these glasses can miss those of real films by about 2 eV either way. Silica's is 9.9 eV against a measured 8.9 (Afanas'ev and Stesmans, 2000)."], "this_stack": {"electron_barrier_ev": 0.196, "hole_barrier_ev": 1.837, "r2scan_gap_at_one_k_point_ev": 0.176}, "mean_of_all_stacks": {"electron_barrier_ev": -0.644, "hole_barrier_ev": 2.68, "percent_with_a_gap": 90.0}, "partly_crystallised": false, "strongest_bragg_peak_of_the_cations": 0.239, "mean_atom_of_the_channel_faces": {"bonds_to_insulator_anions": 2.125, "bonds_to_insulator_cations": 0.188, "bonds_along_the_face": 0.0, "share_with_under_four_bonds": 0.0}, "largest_force_left_ev_angstrom": 0.377, "quench_ps": 13.8, "structure_from_learned_potential": {"lattice_angstrom": [[10.9, 0.0, 0.0], [0.0, 10.9, 0.0], [0.0, 0.0, 31.63]], "sites_fractional": [["Ga", 0.0159, 0.017, 0.428], ["Ga", 0.2486, 0.2407, 0.4196], ["Ga", 0.9728, 0.4644, 0.4318], ["Ga", 0.2781, 0.7937, 0.4399], ["Ga", 0.5217, 0.0176, 0.4405], ["Ga", 0.7368, 0.2478, 0.4319], ["Ga", 0.521, 0.5171, 0.4314], ["Ga", 0.7359, 0.7334, 0.4319], ["P", 0.122, 0.3785, 0.3855], ["P", 0.3897, 0.1206, 0.3857], ["P", 0.1281, 0.8703, 0.3904], ["P", 0.3727, 0.6334, 0.3933], ["P", 0.624, 0.3788, 0.3864], ["P", 0.8698, 0.1248, 0.3884], ["P", 0.6239, 0.8771, 0.391], ["P", 0.8731, 0.6171, 0.3894], ["Ga", 0.9978, 0.2476, 0.3447], ["Ga", 0.253, 0.9997, 0.3459], ["Ga", 0.9996, 0.7455, 0.3472], ["Ga", 0.2523, 0.5076, 0.3464], ["Ga", 0.5015, 0.2523, 0.3442], ["Ga", 0.7477, 0.9967, 0.3463], ["Ga", 0.4999, 0.7522, 0.3473], ["Ga", 0.7502, 0.5005, 0.3443], ["P", 0.125, 0.125, 0.3015], ["P", 0.375, 0.375, 0.3015], ["P", 0.125, 0.625, 0.3015], ["P", 0.375, 0.875, 0.3015], ["P", 0.625, 0.125, 0.3015], ["P", 0.875, 0.375, 0.3015], ["P", 0.625, 0.625, 0.3015], ["P", 0.875, 0.875, 0.3015], ["Ga", 0.0, 0.0, 0.2585], ["Ga", 0.25, 0.25, 0.2585], ["Ga", 0.0, 0.5, 0.2585], ["Ga", 0.25, 0.75, 0.2585], ["Ga", 0.5, 0.0, 0.2585], ["Ga", 0.75, 0.25, 0.2585], ["Ga", 0.5, 0.5, 0.2585], ["Ga", 0.75, 0.75, 0.2585], ["P", 0.125, 0.375, 0.2154], ["P", 0.375, 0.125, 0.2154], ["P", 0.125, 0.875, 0.2154], ["P", 0.375, 0.625, 0.2154], ["P", 0.625, 0.375, 0.2154], ["P", 0.875, 0.125, 0.2154], ["P", 0.625, 0.875, 0.2154], ["P", 0.875, 0.625, 0.2154], ["Ga", 0.0, 0.25, 0.1723], ["Ga", 0.25, 0.0, 0.1723], ["Ga", 0.0, 0.75, 0.1723], ["Ga", 0.25, 0.5, 0.1723], ["Ga", 0.5, 0.25, 0.1723], ["Ga", 0.75, 0.0, 0.1723], ["Ga", 0.5, 0.75, 0.1723], ["Ga", 0.75, 0.5, 0.1723], ["P", 0.125, 0.125, 0.1292], ["P", 0.375, 0.375, 0.1292], ["P", 0.125, 0.625, 0.1292], ["P", 0.375, 0.875, 0.1292], ["P", 0.625, 0.125, 0.1292], ["P", 0.875, 0.375, 0.1292], ["P", 0.625, 0.625, 0.1292], ["P", 0.875, 0.875, 0.1292], ["Ga", 0.0084, 0.9948, 0.0865], ["Ga", 0.2509, 0.2528, 0.0837], ["Ga", 0.0, 0.4982, 0.084], ["Ga", 0.2536, 0.7482, 0.0847], ["Ga", 0.5001, 0.0018, 0.0836], ["Ga", 0.7552, 0.246, 0.0843], ["Ga", 0.4997, 0.5008, 0.0839], ["Ga", 0.7478, 0.7493, 0.0877], ["P", 0.1181, 0.3679, 0.0386], ["P", 0.3891, 0.1417, 0.0393], ["P", 0.1346, 0.8773, 0.0415], ["P", 0.3718, 0.6237, 0.0407], ["P", 0.6329, 0.3752, 0.041], ["P", 0.8861, 0.1165, 0.0444], ["P", 0.6193, 0.8626, 0.0436], ["P", 0.8782, 0.6368, 0.0452], ["Ga", 0.0148, 0.2135, 0.9928], ["Ga", 0.247, 0.0274, 0.0016], ["Ga", 0.9959, 0.766, 0.9973], ["Ga", 0.2472, 0.4902, 0.9944], ["Ga", 0.5052, 0.2829, 0.9889], ["Ga", 0.7715, 0.9669, 0.0075], ["Ga", 0.5098, 0.7317, 0.9934], ["Ga", 0.7403, 0.5277, 0.0034], ["Sn", 0.7169, 0.7708, 0.8051], ["O", 0.5945, 0.4618, 0.5782], ["Zr", 0.9458, 0.2105, 0.8651], ["O", 0.5293, 0.7989, 0.9396], ["Sn", 0.794, 0.3442, 0.6966], ["O", 0.9856, 0.6776, 0.8107], ["O", 0.9904, 0.9917, 0.7493], ["O", 0.7685, 0.0053, 0.5417], ["O", 0.0258, 0.6198, 0.89], ["O", 0.9565, 0.0594, 0.6039], ["O", 0.4403, 0.9746, 0.5678], ["Sn", 0.5068, 0.9624, 0.7378], ["O", 0.3086, 0.1855, 0.5468], ["Sn", 0.8492, 0.9331, 0.7053], ["O", 0.4022, 0.7032, 0.7991], ["O", 0.2883, 0.7378, 0.4945], ["O", 0.8345, 0.5126, 0.7116], ["O", 0.664, 0.5977, 0.7872], ["Zr", 0.6108, 0.5686, 0.526], ["O", 0.08, 0.8508, 0.933], ["O", 0.1547, 0.1182, 0.6996], ["Zr", 0.1604, 0.125, 0.5064], ["O", 0.8395, 0.8756, 0.8351], ["O", 0.8246, 0.8012, 0.4734], ["Zr", 0.1782, 0.9996, 0.906], ["O", 0.7845, 0.7589, 0.911], ["Sn", 0.0604, 0.9098, 0.6066], ["O", 0.3117, 0.6068, 0.9516], ["O", 0.3796, 0.3843, 0.9722], ["O", 0.8215, 0.2884, 0.5538], ["O", 0.5446, 0.9573, 0.6762], ["O", 0.2696, 0.7775, 0.6904], ["O", 0.0615, 0.9205, 0.8565], ["O", 0.329, 0.0437, 0.87], ["O", 0.5773, 0.0578, 0.8922], ["O", 0.3663, 0.3001, 0.7239], ["O", 0.2913, 0.2646, 0.4752], ["O", 0.1313, 0.1347, 0.441], ["O", 0.0213, 0.4324, 0.5743], ["Sn", 0.4192, 0.8464, 0.5177], ["O", 0.3384, 0.9169, 0.748], ["O", 0.9392, 0.1979, 0.8055], ["O", 0.5058, 0.447, 0.4857], ["O", 0.3214, 0.5619, 0.7158], ["Zr", 0.1864, 0.6942, 0.9158], ["O", 0.694, 0.3457, 0.7545], ["O", 0.6132, 0.6077, 0.9763], ["O", 0.9322, 0.4586, 0.7897], ["O", 0.7877, 0.5489, 0.5256], ["Zr", 0.5003, 0.5767, 0.8271], ["O", 0.0159, 0.9893, 0.4864], ["O", 0.1288, 0.813, 0.7572], ["O", 0.6211, 0.1514, 0.456], ["Sn", 0.6855, 0.3178, 0.5966], ["O", 0.4966, 0.5351, 0.8904], ["O", 0.4232, 0.45, 0.7848], ["O", 0.6381, 0.9, 0.7715], ["O", 0.6428, 0.133, 0.6067], ["Sn", 0.3397, 0.4521, 0.9122], ["O", 0.1573, 0.215, 0.6174], ["O", 0.2938, 0.8274, 0.8929], ["O", 0.378, 0.2997, 0.8801], ["O", 0.5557, 0.1405, 0.7297], ["Zr", 0.8896, 0.894, 0.5196], ["Sn", 0.7588, 0.4444, 0.8082], ["Sn", 0.4082, 0.3224, 0.5193], ["Sn", 0.6013, 0.0631, 0.5455], ["O", 0.6299, 0.3064, 0.6647], ["O", 0.8952, 0.2015, 0.7119], ["O", 0.8525, 0.3537, 0.4578], ["Sn", 0.449, 0.9315, 0.9067], ["O", 0.1617, 0.4254, 0.9414], ["O", 0.7567, 0.5283, 0.8648], ["Zr", 0.2674, 0.1909, 0.8331], ["O", 0.9124, 0.2759, 0.9495], ["O", 0.5608, 0.2411, 0.5412], ["O", 0.5345, 0.7249, 0.5411], ["O", 0.1219, 0.3417, 0.7233], ["O", 0.5952, 0.3726, 0.8274], ["O", 0.0648, 0.6303, 0.9702], ["O", 0.9883, 0.3908, 0.8727], ["O", 0.6786, 0.0772, 0.9785], ["Sn", 0.5177, 0.2952, 0.7657], ["Sn", 0.2155, 0.6169, 0.6658], ["O", 0.1836, 0.1244, 0.7843], ["O", 0.7494, 0.2379, 0.874], ["Zr", 0.9786, 0.232, 0.5945], ["Sn", 0.998, 0.862, 0.7997], ["Sn", 0.1865, 0.4971, 0.5805], ["O", 0.1952, 0.6642, 0.6054], ["O", 0.3297, 0.4617, 0.548], ["Sn", 0.2879, 0.7199, 0.753], ["O", 0.4582, 0.1807, 0.812], ["O", 0.3622, 0.9373, 0.4582], ["Sn", 0.296, 0.0731, 0.5964], ["O", 0.1916, 0.3613, 0.814], ["O", 0.0578, 0.6151, 0.694], ["Zr", 0.6684, 0.6245, 0.9098], ["O", 0.8094, 0.5131, 0.9504], ["O", 0.3252, 0.9865, 0.9519], ["O", 0.2283, 0.4407, 0.6417], ["O", 0.8842, 0.0601, 0.9067], ["Zr", 0.1641, 0.935, 0.7051], ["O", 0.0393, 0.2291, 0.5307], ["O", 0.847, 0.3222, 0.6338], ["O", 0.8585, 0.777, 0.7532], ["Zr", 0.077, 0.5244, 0.8344], ["Sn", 0.0375, 0.1827, 0.7511], ["Zr", 0.9589, 0.6066, 0.744], ["O", 0.1604, 0.5752, 0.7752], ["Sn", 0.2576, 0.4259, 0.7572], ["Zr", 0.9821, 0.4801, 0.9309], ["O", 0.2461, 0.5608, 0.8681], ["Sn", 0.5514, 0.2329, 0.8697], ["O", 0.5905, 0.2782, 0.9369], ["O", 0.1724, 0.9916, 0.5559], ["O", 0.2185, 0.9532, 0.6371], ["Zr", 0.2367, 0.2691, 0.6735], ["O", 0.3853, 0.1698, 0.6436], ["O", 0.6004, 0.7293, 0.8532], ["Sn", 0.9117, 0.4174, 0.5196], ["O", 0.8817, 0.8778, 0.9757], ["O", 0.5602, 0.9526, 0.496], ["O", 0.1253, 0.1047, 0.9686], ["O", 0.0134, 0.8792, 0.6699], ["Sn", 0.7502, 0.1746, 0.9342], ["O", 0.1238, 0.1621, 0.8771], ["O", 0.9698, 0.8068, 0.5676], ["O", 0.6238, 0.6297, 0.4571], ["Sn", 0.5573, 0.1346, 0.6635], ["O", 0.0358, 0.4968, 0.4833], ["Zr", 0.9102, 0.8772, 0.9019]]}, "structure_after_r2scan": {"lattice_angstrom": [[10.9, 0.0, 0.0], [0.0, 10.9, 0.0], [0.0, 0.0, 31.63]], "sites_fractional": [["Ga", 0.0121, 0.0183, 0.4318], ["Ga", 0.2434, 0.2408, 0.4236], ["Ga", 0.9724, 0.4676, 0.4332], ["Ga", 0.2816, 0.7867, 0.4372], ["Ga", 0.5193, 0.0246, 0.4403], ["Ga", 0.7459, 0.2451, 0.4305], ["Ga", 0.5172, 0.5163, 0.4318], ["Ga", 0.7355, 0.7353, 0.4327], ["P", 0.1198, 0.3776, 0.3865], ["P", 0.3867, 0.1237, 0.3876], ["P", 0.1265, 0.8728, 0.3919], ["P", 0.3698, 0.6273, 0.3922], ["P", 0.6235, 0.3773, 0.3877], ["P", 0.8766, 0.1242, 0.3869], ["P", 0.63, 0.8768, 0.3882], ["P", 0.8742, 0.6193, 0.3897], ["Ga", 0.9994, 0.2489, 0.3444], ["Ga", 0.251, 0.9993, 0.347], ["Ga", 0.0007, 0.7478, 0.3474], ["Ga", 0.2506, 0.5038, 0.3462], ["Ga", 0.5021, 0.2521, 0.3448], ["Ga", 0.7506, 0.9988, 0.3453], ["Ga", 0.4999, 0.7513, 0.3477], ["Ga", 0.7498, 0.5007, 0.3453], ["P", 0.125, 0.125, 0.3015], ["P", 0.375, 0.375, 0.3015], ["P", 0.125, 0.625, 0.3015], ["P", 0.375, 0.875, 0.3015], ["P", 0.625, 0.125, 0.3015], ["P", 0.875, 0.375, 0.3015], ["P", 0.625, 0.625, 0.3015], ["P", 0.875, 0.875, 0.3015], ["Ga", 0.0, 0.0, 0.2585], ["Ga", 0.25, 0.25, 0.2585], ["Ga", 0.0, 0.5, 0.2585], ["Ga", 0.25, 0.75, 0.2585], ["Ga", 0.5, 0.0, 0.2585], ["Ga", 0.75, 0.25, 0.2585], ["Ga", 0.5, 0.5, 0.2585], ["Ga", 0.75, 0.75, 0.2585], ["P", 0.125, 0.375, 0.2154], ["P", 0.375, 0.125, 0.2154], ["P", 0.125, 0.875, 0.2154], ["P", 0.375, 0.625, 0.2154], ["P", 0.625, 0.375, 0.2154], ["P", 0.875, 0.125, 0.2154], ["P", 0.625, 0.875, 0.2154], ["P", 0.875, 0.625, 0.2154], ["Ga", 0.0, 0.25, 0.1723], ["Ga", 0.25, 0.0, 0.1723], ["Ga", 0.0, 0.75, 0.1723], ["Ga", 0.25, 0.5, 0.1723], ["Ga", 0.5, 0.25, 0.1723], ["Ga", 0.75, 0.0, 0.1723], ["Ga", 0.5, 0.75, 0.1723], ["Ga", 0.75, 0.5, 0.1723], ["P", 0.125, 0.125, 0.1292], ["P", 0.375, 0.375, 0.1292], ["P", 0.125, 0.625, 0.1292], ["P", 0.375, 0.875, 0.1292], ["P", 0.625, 0.125, 0.1292], ["P", 0.875, 0.375, 0.1292], ["P", 0.625, 0.625, 0.1292], ["P", 0.875, 0.875, 0.1292], ["Ga", 0.0079, 0.9938, 0.0862], ["Ga", 0.248, 0.2537, 0.0836], ["Ga", 0.9985, 0.5005, 0.0841], ["Ga", 0.2476, 0.7519, 0.0855], ["Ga", 0.4972, 0.0041, 0.0847], ["Ga", 0.7533, 0.2456, 0.0848], ["Ga", 0.5018, 0.499, 0.0855], ["Ga", 0.7475, 0.7502, 0.0882], ["P", 0.1159, 0.3711, 0.0377], ["P", 0.3816, 0.1376, 0.0391], ["P", 0.1281, 0.8748, 0.0391], ["P", 0.3744, 0.6274, 0.0449], ["P", 0.6284, 0.3723, 0.0415], ["P", 0.8814, 0.1139, 0.0446], ["P", 0.6151, 0.8642, 0.046], ["P", 0.8772, 0.6391, 0.0451], ["Ga", 0.0077, 0.214, 0.9943], ["Ga", 0.2393, 0.0262, 0.9993], ["Ga", 0.9838, 0.7691, 0.9928], ["Ga", 0.2592, 0.497, 0.0011], ["Ga", 0.4928, 0.2769, 0.9914], ["Ga", 0.7601, 0.9681, 0.0076], ["Ga", 0.5026, 0.7391, 0.9972], ["Ga", 0.7347, 0.5285, 0.0062], ["Sn", 0.6499, 0.8114, 0.823], ["O", 0.5749, 0.4912, 0.578], ["Zr", 0.9156, 0.2081, 0.864], ["O", 0.5014, 0.8035, 0.9447], ["Sn", 0.7523, 0.3776, 0.6978], ["O", 0.9386, 0.6927, 0.8098], ["O", 0.9582, 0.0151, 0.7487], ["O", 0.7057, 0.9963, 0.5397], ["O", 0.0119, 0.6126, 0.8876], ["O", 0.9206, 0.0832, 0.6016], ["O", 0.4129, 0.9842, 0.5748], ["Sn", 0.4761, 0.9948, 0.742], ["O", 0.2836, 0.2098, 0.5519], ["Sn", 0.8203, 0.9514, 0.7039], ["O", 0.3601, 0.7477, 0.7961], ["O", 0.2467, 0.7945, 0.4947], ["O", 0.7945, 0.5481, 0.7071], ["O", 0.6112, 0.6362, 0.8059], ["Zr", 0.599, 0.5883, 0.5245], ["O", 0.0521, 0.8447, 0.9343], ["O", 0.1102, 0.1451, 0.6991], ["Zr", 0.1343, 0.1487, 0.5113], ["O", 0.7989, 0.9061, 0.8351], ["O", 0.8154, 0.8132, 0.4743], ["Zr", 0.1534, 0.9993, 0.9059], ["O", 0.7397, 0.764, 0.8992], ["Sn", 0.0283, 0.9363, 0.609], ["O", 0.2922, 0.6035, 0.9547], ["O", 0.369, 0.3842, 0.9747], ["O", 0.7948, 0.3067, 0.5556], ["O", 0.5207, 0.9832, 0.6807], ["O", 0.2381, 0.7958, 0.6941], ["O", 0.0208, 0.9207, 0.8577], ["O", 0.2946, 0.0403, 0.8667], ["O", 0.5479, 0.0477, 0.8884], ["O", 0.3372, 0.3205, 0.7289], ["O", 0.267, 0.2859, 0.4788], ["O", 0.1421, 0.1205, 0.4456], ["O", 0.9931, 0.4566, 0.5768], ["Sn", 0.4006, 0.8698, 0.5154], ["O", 0.3019, 0.98, 0.7408], ["O", 0.8991, 0.2081, 0.8048], ["O", 0.4867, 0.4633, 0.4876], ["O", 0.2865, 0.5746, 0.7189], ["Zr", 0.1643, 0.6864, 0.9174], ["O", 0.6425, 0.4041, 0.7519], ["O", 0.6059, 0.6122, 0.9812], ["O", 0.8814, 0.4775, 0.7879], ["O", 0.7737, 0.559, 0.5231], ["Zr", 0.4177, 0.62, 0.8357], ["O", 0.9798, 0.0221, 0.4897], ["O", 0.1025, 0.8447, 0.7621], ["O", 0.6453, 0.1321, 0.4529], ["Sn", 0.6572, 0.342, 0.5973], ["O", 0.4876, 0.5403, 0.8933], ["O", 0.3928, 0.4737, 0.7937], ["O", 0.5992, 0.9151, 0.7754], ["O", 0.6162, 0.1554, 0.6095], ["Sn", 0.3285, 0.4503, 0.9145], ["O", 0.1261, 0.2385, 0.6203], ["O", 0.2607, 0.8256, 0.8939], ["O", 0.3611, 0.2986, 0.8814], ["O", 0.5402, 0.1695, 0.7327], ["Zr", 0.8562, 0.9168, 0.5214], ["Sn", 0.7084, 0.4751, 0.81], ["Sn", 0.382, 0.3469, 0.5228], ["Sn", 0.5585, 0.0867, 0.5518], ["O", 0.594, 0.3344, 0.664], ["O", 0.8534, 0.2383, 0.7147], ["O", 0.8525, 0.3558, 0.4575], ["Sn", 0.425, 0.9166, 0.9025], ["O", 0.1481, 0.4237, 0.9322], ["O", 0.7413, 0.5224, 0.869], ["Zr", 0.2376, 0.1962, 0.8347], ["O", 0.8997, 0.2835, 0.9538], ["O", 0.5351, 0.2677, 0.5447], ["O", 0.5252, 0.7536, 0.5336], ["O", 0.0926, 0.3642, 0.726], ["O", 0.5836, 0.3478, 0.8266], ["O", 0.0412, 0.6236, 0.968], ["O", 0.9538, 0.387, 0.8722], ["O", 0.6653, 0.0839, 0.9817], ["Sn", 0.4868, 0.3153, 0.7703], ["Sn", 0.1884, 0.6365, 0.6674], ["O", 0.1463, 0.1506, 0.7849], ["O", 0.7266, 0.2288, 0.878], ["Zr", 0.9483, 0.2579, 0.5984], ["Sn", 0.953, 0.8769, 0.7985], ["Sn", 0.1592, 0.5168, 0.5826], ["O", 0.1684, 0.6836, 0.6071], ["O", 0.3028, 0.4889, 0.5491], ["Sn", 0.2382, 0.7277, 0.7538], ["O", 0.4225, 0.1846, 0.811], ["O", 0.4284, 0.8704, 0.4477], ["Sn", 0.271, 0.0911, 0.6004], ["O", 0.1548, 0.3789, 0.8177], ["O", 0.0325, 0.6381, 0.6968], ["Zr", 0.6549, 0.6098, 0.9154], ["O", 0.7941, 0.5139, 0.9513], ["O", 0.3088, 0.9936, 0.9479], ["O", 0.2012, 0.4611, 0.6434], ["O", 0.8644, 0.0611, 0.9117], ["Zr", 0.1369, 0.9638, 0.7091], ["O", 0.0125, 0.2593, 0.5326], ["O", 0.8147, 0.3483, 0.6355], ["O", 0.8414, 0.8042, 0.7471], ["Zr", 0.0212, 0.5261, 0.8312], ["Sn", 0.999, 0.2061, 0.7513], ["Zr", 0.9162, 0.6315, 0.7424], ["O", 0.1257, 0.591, 0.7792], ["Sn", 0.2279, 0.4412, 0.7623], ["Zr", 0.9708, 0.4691, 0.931], ["O", 0.2577, 0.5767, 0.8685], ["Sn", 0.5303, 0.2225, 0.8708], ["O", 0.5707, 0.2748, 0.9384], ["O", 0.1438, 0.0188, 0.5591], ["O", 0.1877, 0.9754, 0.6399], ["Zr", 0.2063, 0.2905, 0.6766], ["O", 0.3568, 0.1906, 0.6475], ["O", 0.5052, 0.7899, 0.8601], ["Sn", 0.8971, 0.4256, 0.5199], ["O", 0.8501, 0.864, 0.9729], ["O", 0.4633, 0.04, 0.4983], ["O", 0.1111, 0.103, 0.969], ["O", 0.9836, 0.9023, 0.6705], ["Sn", 0.7384, 0.1854, 0.939], ["O", 0.0939, 0.161, 0.8776], ["O", 0.9409, 0.8337, 0.5688], ["O", 0.6213, 0.6302, 0.4551], ["Sn", 0.5316, 0.1586, 0.6668], ["O", 0.0263, 0.5062, 0.4852], ["Zr", 0.8796, 0.8804, 0.9028]]}, "definitions": "The barrier for holes is the channel's valence edge less the insulator's, and that for electrons is the insulator's conduction edge less the channel's. By our own rule, the glass's valence edge passes over one filled level for every 20 anions, which in oxides usually puts it 0.2 to 0.7 eV under the highest, and with nitrogen can put it further. Its conduction edge passes over up to as many empty levels that are spread over fewer than ten atoms.", "run_times": ["r²SCAN and HSE06 on the channel's crystal in our DFT code (8 atoms): 15 s on 16 vCPUs (AMD EPYC).", "melt, quench and vibrations of the glass with PET-MAD, 6 runs (105 atoms): 2,007 to 2,516 s each on 4 vCPUs (AMD EPYC).", "r²SCAN relaxation of the glass in our DFT code, 6 runs (105 atoms): 172 to 466 s each on 16 vCPUs (AMD EPYC, Intel Xeon).", "levels of the glass in our DFT code, once with HSE06 and twice with dielectric-dependent PBE0, 6 runs (105 atoms): 337 to 797 s each on 16 vCPUs (AMD EPYC, Intel Xeon).", "melt and quench of the insulator on the channel with PET-MAD, 10 runs (220 atoms): 513 to 1,322 s each on 16 vCPUs (AMD EPYC, Intel Xeon).", "r²SCAN relaxation of the stack in our DFT code, 10 runs (220 atoms): 139 to 476 s each on 16 vCPUs (Intel Xeon)."]}